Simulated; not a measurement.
{"formula": "WFe2", "space_group": "Fd-3m", "property": "relaxed structure and formation energy", "method": {"name": "r²SCAN", "program": "dft", "known_error": "On magnetic metals in our tests, it missed measured formation enthalpies by 0.08 eV per atom and volumes by 2% on average. Its competing phases and elements may have used any of our builds. Put on one zero, their energies agreed within 0.13 meV per atom in nine of ten, but about one magnetic run in fifty ended in another state."}, "notes": ["A learned potential took the relaxation's first steps, and DFT finished it. No distortion of lower symmetry was looked for, except any that an order of spins or orbitals brings, so the crystal may be unstable against one.", "The values with spin–orbit coupling rest on a further run, with no atom moved and the spins started along c. All the others leave it out.", "The hull is built from a list of measured and predicted phases of these elements, in the same method. Most of those were relaxed by a learned potential and then loosely by DFT, which in a few left the potential's cell as it was.", "In our tests the cohesive energies of 22 transition metals missed by 0.4 eV per atom on average, and a compound carries its elements' errors in proportion.", "The states at the Fermi level are averaged over about 0.1 eV.", "The formation energy is relative to bcc W and ferromagnetic bcc Fe.", "r²SCAN puts the magnetic metals Cr, Fe and Co too low in energy beside many of their compounds, so one that has been made can seem unstable, most of all where that element is among its competing phases. In our tests, the formation energies of CoSb, Co₂P, Zr₂Co, HfCo₂, FeGe, FeSi and Cr₃Si lay about 0.1 to 0.2 eV per atom above measured ones, but those of Pt's alloys with Cr or Fe (CrPt₃, FePt, FePt₃ and Fe₃Pt) lay about as far below.", "r²SCAN can give a metal moments that are too large, or that the real one lacks, and can choose the wrong order."], "values": {"formation_energy_eV_per_atom": 0.141, "energy_above_hull_meV_per_atom": 141, "cohesive_energy_eV_per_atom": 5.62, "band_gap_eV": 0.0, "states_at_fermi_level_per_eV_per_atom": 0.94, "unenhanced_sommerfeld_coefficient_mJ_per_K2_per_mol_of_atoms": 2.21, "density_g_per_cm3": 12.76, "volume_Å3_per_atom": 12.81, "magnetic_order": "ferromagnetic", "kind_of_order_is_decided_in_this_method": true, "net_moment_μB_per_formula_unit": 4.97, "formation_energy_with_spin_orbit_eV_per_atom": 0.148, "band_gap_with_spin_orbit_eV": 0.0, "states_at_fermi_level_with_spin_orbit_per_eV_per_atom": 0.92, "dimensions_of_bonding": 3, "is_polar": false, "nearest_neighbours_Å": {"Fe–Fe": 2.39, "W–Fe": 2.8}, "neighbours": {"W": "12 Fe at 2.80 Å and 4 W at 2.92 Å", "Fe": "6 Fe at 2.39 Å and 6 W at 2.80 Å [icosahedron]"}, "lowest_mixture_of_other_formulas": [{"formula": "Fe", "share_of_atoms": 0.667}, {"formula": "W", "share_of_atoms": 0.333}], "energy_above_that_mixture_meV_per_atom": 141}, "structure": {"origin_choice": 2, "cell": {"a": 6.75}, "sites": [["W", "8a", 0.125, 0.125, 0.125], ["Fe", "16d", 0.5, 0.5, 0.5]], "relaxed_in": "r²SCAN", "before_relaxation": {"source": "a calculated one from the Open Quantum Materials Database", "space_group": "Fd-3m", "origin_choice": 2, "cell": {"a": 6.64}, "sites": [["W", "8a", 0.125, 0.125, 0.125], ["Fe", "16d", 0.5, 0.5, 0.5]]}}, "notes_on_the_results": {"notes": ["Another structure of this formula, one from the Materials Project in space group P6_3/mmc, lies 9 meV per atom below the crystal. That structure has a formation energy of 0.133 eV per atom and 12.9 Å³ per atom, and is listed with 12 atoms in its primitive cell. On its own mesh of k-points, that structure's gap is zero in r²SCAN. The Materials Project or the COD lists a sample in that space group."]}, "run_times": {"relaxation_and_ground_state": ["The learned potential PET-OMat, first guess at the structure, which DFT may not use (6 atoms): 8 s on 4 vCPUs (Intel Xeon).", "r²SCAN single point, 11 runs: from 2 s (6 atoms, 432 k-points, light settings) to 19 s (12 atoms, 256 k-points, spin-polarised, light settings) on 4 vCPUs (AMD EPYC), summing to 98 s.", "r²SCAN single point (12 atoms, 864 k-points, spin-polarised): 16 s on 16 vCPUs (AMD EPYC).", "r²SCAN relaxation (6 atoms, 8×8×8 k-mesh, spin-polarised, 6 steps): 8 s on 4 vCPUs (AMD EPYC).", "r²SCAN relaxation, 2 runs (12 atoms, 256 k-points, spin-polarised, 6 steps): 13 to 25 s each on 16 vCPUs.", "r²SCAN single point with band energies (6 atoms, 12×12×12 k-mesh, bands at 108 k-points, spin-polarised): 15 s on 4 vCPUs (AMD EPYC).", "r²SCAN single point with density of states (6 atoms, 6×6×6 k-mesh, 12×12×12 k-mesh for the density of states, spin-polarised): 9 s on 4 vCPUs (AMD EPYC).", "r²SCAN+SOC single point with density of states (6 atoms, 6×6×6 k-mesh, 12×12×12 k-mesh for the density of states): 35 s on 16 vCPUs (Intel Xeon).", "Together these used 33 vCPU-minutes."]}}